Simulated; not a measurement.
{"title": "Ge₂H₆(g) + H* → GeH₃* + GeH₄(g), at a surface Si atom on H-covered Si₀.₅Ge₀.₅(001)-2×1, strained to the lattice of Si (−2.0%)", "sort": "exchange with a surface group", "process": "epitaxy on Si₀.₅Ge₀.₅ from the vapour, or its doping, pretreatment or contamination", "equation": "Ge₂H₆(g) + H* → GeH₃* + GeH₄(g)", "surface": "H-covered Si₀.₅Ge₀.₅(001)-2×1, strained to the lattice of Si (−2.0%): rows of dimers, eight to a cell. Each dangling bond bears H. The site is a surface Si atom. In the equation, * marks a group on the surface.", "molecules": ["digermane"], "series": [{"series": "exchange with a surface group, as the crystal changes (reaction: Ge₂H₆(g) + H* → GeH₃* + GeH₄(g); face: (001)-2×1; cover of the other sites: H; strain: that of growth on Si; at a surface Si atom)", "what_changes": "the crystal", "here": "Si₀.₅Ge₀.₅"}, {"series": "exchange with a surface group, as the reaction changes (crystal: Si₀.₅Ge₀.₅; face: (001)-2×1; cover of the other sites: H; strain: that of growth on Si; at a surface Si atom)", "what_changes": "the reaction", "here": "Ge₂H₆(g) + H* → GeH₃* + GeH₄(g)"}], "method": {"slab": "The slab has 7 atomic layers, and was built, before its strain, at the weighted mean of the r²SCAN+rVV10 lattice constants of Si and Ge. Its atoms are in one fixed random arrangement, apart from the site's, and other arrangements would give other values. Its lowest two layers are held, as is the underside's ending of H. The top's reconstruction and cover were chosen, and weren't tested against others. For this record DFT relaxed all but the 64 held atoms of the slab's 160 (Ge₅₅Si₅₇H₄₈), in a periodic cell of 15.37 by 15.37 Å at 90° (2.36 nm²) that is 27.5 Å high.", "dft": "Plane-wave PAW DFT in our DFT code, with a cutoff of 510 eV (around which the plane waves fade out), the single k-point (0.25, 0.25), Gaussian smearing of 0.02 eV and a dipole correction. Each gas is one molecule in a box, at the same cutoff. Structures were converged on r²SCAN+rVV10's own forces, to 0.03 eV/Å unless a doubt says otherwise, by our optimiser, in which a learned potential only chooses the next point. Each energy is then a single point with a search for lower electronic states, magnetic ones included. The values in HSE06-D3(BJ), rev-vdW-DF2, RPBE and ωB97M-V are such single points on r²SCAN+rVV10's structures, and not those methods' own minima or saddles. RPBE has no dispersion term, so can put a state that dispersion binds, as it does a large adsorbed molecule, far too high.", "search": "Paths were searched with the potential PET-MAD (PET-MAD-S 1.6, learned from r²SCAN without spin), with D3(BJ) added. From 2 choices of reacting atoms it relaxed 112 poses with the bonds half made, tried to climb from 17 of them to saddles, and drove the bonds from 10 other starts, and found 5 paths, repeats included. The choices were of these sorts: the two bonds swap partners; the molecule's Ge atom gives one of its own H atoms to the leaving group, and takes the surface's. 4 of the lowest paths were then tried in DFT. The record gives one that runs downhill from the gas if there is one, and otherwise the lowest, preferring those without side reactions. Each saddle has a negative curvature in DFT, and was followed down on both sides. A lower path, or another reaction altogether, may exist. Any barrier between the gas and the path's start wasn't searched for in DFT.", "clusters": "A value “on a cluster” is the slab's in ωB97M-V, plus the named method's less ωB97M-V's on H16Ge3Si3, which is cut from each structure around the reacting atoms, with H on its 8 cut bonds. A gas is its own cluster. Those runs are our DFT code's, all-electron and scalar-relativistic, with the functionals in x2c-TZVPPall with added diffuse functions, and with no counterpoise correction. CCSD(T) is on restricted Hartree–Fock orbitals, with a frozen core and frozen natural orbitals, in x2c-TZVPPall, and MP2 adds the step to x2c-QZVPPall with diffuse functions, without extrapolating. Whatever the cluster leaves out, such as most of a molecule's binding by dispersion, stays the hybrid's. As a test of the cut, the change from r²SCAN+rVV10 to ωB97M-V in the barrier differs by 0.05 eV between cluster and slab, or 3% of that value.", "zero_point_terms": "They are harmonic, from the vibrations of 14 atoms at and around the reacting bonds, with all the others held. Each is for r²SCAN+rVV10's own states, and needn't suit a method whose value is between others.", "warnings": "The optimiser's points go through the program's interface for dynamics, which can warn of a trajectory's energy whenever the search jumps to an unrelated structure. A real change of electronic state at a given structure shows against its single point, and is then listed as a doubt."}, "known_errors": ["This sort of step hasn't been checked against measurements. Where 17 of our saddles' energies from the gas were set against experiments, mostly for small molecules on silicon and metals, r²SCAN+rVV10 was off by 0.38 eV on average (70% of their mean size), and too low in 16. On the same structures the error was 0.30 eV (55%) in rev-vdW-DF2, 0.28 eV (51%) in RPBE.", "In 94 random steps of this kind, a second search with two to four times the tries found a path more than 0.1 eV lower, or one with no barrier, in 6, where barriers averaged 1.0 eV. Six slower ones hadn't ended, and neither search can find a mechanism that wasn't among its routes.", "On our structures, mostly of non-metals, VASP's single points repeated 133 of r²SCAN+rVV10's barriers to 0.008 eV on average (1% of their mean size), and 159 reaction energies to 0.012 eV (1%). A finer k-mesh moved such values by under 0.01 eV on average (under 1%), and by 0.17 eV at most.", "Energies are electronic ones, extrapolated to no smearing, with no zero-point, thermal or entropy terms and no spin–orbit coupling. They hold for this slab and coverage, and the slab's size wasn't varied for this case."], "doubts": ["Some of these results are doubtful; see the notes after them."], "reacting_bonds": {"site_and_mechanism": "the molecule's Ge atom gives one of its own H atoms to the leaving group, and takes the surface's", "bonds_to_form": ["Ge161–Si11", "Ge161–H159", "H166–Ge162"], "bonds_to_break": ["Ge161–Ge162", "Ge161–H166", "Si11–H159"]}, "outcome": "Two saddles were found on the path.", "values": [{"quantity": "barrier"}, {"quantity": "saddle's energy from the gas"}, {"quantity": "reverse barrier"}, {"quantity": "largest rise"}, {"quantity": "adsorption energy", "definition": "The energy of the adsorbed complex less that of the reactants apart. It's negative where the gas binds, before it reacts. Only places near the reacting sites were searched.", "eV": {"r²SCAN+rVV10": -0.36, "CCSD(T) on a cluster": -0.48, "HSE06-D3(BJ)": -0.56, "rev-vdW-DF2": -0.34, "RPBE": 0.38, "ωB97M-V": -0.5}, "agreement": "The slab's 4 methods with dispersion agree on the sign, and span 0.22 eV, or 61% of r²SCAN+rVV10's value. RPBE, without dispersion, has the opposite sign to r²SCAN+rVV10.", "zero_point_term_to_add_eV": {"r²SCAN+rVV10": 0.03}}, {"quantity": "reaction energy", "definition": "The energy of the products apart less that of the reactants apart. It's negative where the step releases energy. The surface after was relaxed from this path's end, and may not be in its lowest form.", "eV": {"r²SCAN+rVV10": -0.15, "CCSD(T) on a cluster": -0.18, "HSE06-D3(BJ)": -0.28, "rev-vdW-DF2": -0.17, "RPBE": 0.03, "ωB97M-V": -0.16}, "agreement": "The slab's 4 methods with dispersion agree on the sign, and span 0.13 eV, or 87% of r²SCAN+rVV10's value.", "zero_point_term_to_add_eV": {"r²SCAN+rVV10": -0.02}}, {"quantity": "reaction energy before anything leaves", "definition": "The energy of the path's end less that of the reactants apart.", "eV": {"r²SCAN+rVV10": -0.31, "CCSD(T) on a cluster": -0.39, "HSE06-D3(BJ)": -0.51, "rev-vdW-DF2": -0.31, "RPBE": 0.15, "ωB97M-V": -0.37}, "agreement": "The slab's 4 methods with dispersion agree on the sign, and span 0.20 eV, or 65% of r²SCAN+rVV10's value. RPBE, without dispersion, has the opposite sign to r²SCAN+rVV10.", "zero_point_term_to_add_eV": {"r²SCAN+rVV10": 0.0}}, {"quantity": "desorption energy of what leaves", "definition": "The energy of the products apart less that of the path's end. It includes the surface's relaxation afterwards, and no barrier to it was searched for.", "eV": {"r²SCAN+rVV10": 0.15, "CCSD(T) on a cluster": 0.21, "HSE06-D3(BJ)": 0.23, "rev-vdW-DF2": 0.14, "RPBE": -0.12, "ωB97M-V": 0.21}, "agreement": "The slab's 4 methods with dispersion agree on the sign, and span 0.09 eV, or 60% of r²SCAN+rVV10's value. RPBE, without dispersion, has the opposite sign to r²SCAN+rVV10.", "zero_point_term_to_add_eV": {"r²SCAN+rVV10": -0.02}}], "notes": ["Where two minima follow each other on the path, the saddle between them wasn't located. They can differ in conformation or in bonding."], "states": {"about": "All of these are r²SCAN+rVV10's, unless a key names another method. An atom's number is its place in the cell, and a bonded neighbour is any atom within about 1.3 times the sum of the covalent radii, which at a saddle can be a mere contact. Energies count from the surface before the step, with any arriving gas far away. An imaginary wavenumber is from DFT's curvature along a direction that the optimiser's model gave, so its size is a lower limit. Stiff vibrations are the harmonic ones above 1300 cm⁻¹, of the atoms around the reacting bonds alone. Bader's charges are left out where their basins were doubtful, and on a slab with covalent bonds between like atoms, where their signs can mislead. Löwdin's are on another scale, and are too positive by the electrons that their orbitals miss, as their mean shows. A slab's gap and edges are those of the whole thin slab at its k-points, surface states and underside included, so they aren't the material's own. Those points omit Γ, so they can overstate even the slab's gap, and serve only to compare states. Where a molecule has no bound empty level, its LUMO is a state of its box. The dipole is the whole cell's, and is positive where its positive end is on top.", "in_order": [{"state": "the surface before the step", "is": "a minimum", "lengths_Å": {"Si11–H159": 1.49}, "stiff_vibrations_per_cm": [2156, 2163], "bonded_neighbours_Å": {"Si11": "H159 1.49, Si27 2.34, Si12 2.39, Ge23 2.38", "H159": "Si11 1.49"}, "loewdin_charges_e": {"Si11": 0.17, "H159": -0.04, "mean of all atoms": 0.03}, "gap_eV": {"r²SCAN+rVV10": 1.87, "HSE06-D3(BJ)": 2.3}, "band_edges_from_the_vacuum_eV": {"r²SCAN+rVV10": {"highest_filled": -5.06, "lowest_empty": -3.19}, "HSE06-D3(BJ)": {"highest_filled": -5.27, "lowest_empty": -2.97}}, "dipole_e_Å": 0.24}, {"state": "the arriving gas", "is": "a molecule of Ge₂H₆", "lengths_Å": {"H166–Ge162": 3.26, "Ge161–Ge162": 2.4, "Ge161–H166": 1.52}, "stiff_vibrations_per_cm": [2136, 2141, 2145, 2146, 2155, 2156], "bonded_neighbours_Å": {"Ge161": "H168 1.52, H167 1.52, H166 1.52, Ge162 2.40", "Ge162": "H164 1.52, H165 1.52, H163 1.52, Ge161 2.40", "H166": "Ge161 1.52"}, "loewdin_charges_e": {"Ge161": 0.28, "Ge162": 0.28, "H166": -0.04, "mean of all atoms": 0.04}, "homo_lumo_gap_eV": {"r²SCAN+rVV10": 6.99, "HSE06-D3(BJ)": 7.16}}, {"state": "the adsorbed complex", "is": "a minimum off the path, the lowest that was found with the gas whole, which may lie at another site", "energy_eV": -0.36, "lengths_Å": {"H166–Ge162": 3.27, "Ge161–Ge162": 2.41, "Ge161–H166": 1.53, "Ge161–H159": 2.86, "Ge161–H154": 2.88}, "stiff_vibrations_per_cm": [2106, 2115, 2127, 2133, 2135, 2140, 2159, 2171], "bonded_neighbours_Å": {"H154": "Si10 1.49", "H159": "Si11 1.49", "Ge161": "H168 1.53, H167 1.53, H166 1.53, Ge162 2.41", "Ge162": "H164 1.53, H163 1.53, H165 1.53, Ge161 2.41", "H166": "Ge161 1.53"}, "loewdin_charges_e": {"H154": -0.07, "H159": -0.07, "Ge161": 0.25, "Ge162": 0.25, "H166": -0.07, "mean of all atoms": 0.03}, "gap_eV": {"r²SCAN+rVV10": 1.87, "HSE06-D3(BJ)": 2.29}, "dipole_e_Å": 0.25}, {"state": "the path's start", "is": "a minimum", "energy_eV": -0.27, "lengths_Å": {"Ge161–Si11": 4.76, "Ge161–H159": 3.99, "H166–Ge162": 3.25, "Ge161–Ge162": 2.4, "Ge161–H166": 1.53, "Si11–H159": 1.49}}, {"state": "saddle 1", "is": "a saddle", "energy_eV": 1.42, "lengths_Å": {"Ge161–Si11": 3.94, "Ge161–H159": 3.23, "H166–Ge162": 1.85, "Ge161–Ge162": 2.51, "Ge161–H166": 1.72, "Si11–H159": 1.49}, "angles_deg": {"Ge162–Ge161–Si11": 143, "H166–Ge161–Si11": 163, "H159–Si11–Ge161": 51, "Ge162–Ge161–H159": 155, "H166–Ge161–H159": 142, "Si11–H159–Ge161": 107, "Ge161–Ge162–H166": 43, "Ge161–H166–Ge162": 89}, "imaginary_wavenumber_per_cm": 371, "stiff_vibrations_per_cm": [1520, 2030, 2059, 2080, 2122, 2158, 2167, 2181], "bonded_neighbours_Å": {"Si11": "H159 1.49, Si27 2.34, Si12 2.40, Ge23 2.39", "H159": "Si11 1.49", "Ge161": "H167 1.54, H168 1.55, H166 1.72, Ge162 2.51", "Ge162": "H165 1.52, H163 1.53, H164 1.53, H166 1.85, Ge161 2.51", "H166": "Ge161 1.72, Ge162 1.85"}, "loewdin_charges_e": {"Si11": 0.16, "H159": -0.05, "Ge161": -0.01, "Ge162": 0.44, "H166": 0.05, "mean of all atoms": 0.03}, "gap_eV": {"r²SCAN+rVV10": 1.87, "HSE06-D3(BJ)": 2.29}, "dipole_e_Å": 0.34}, {"state": "intermediate 1", "is": "a minimum", "energy_eV": 1.08, "lengths_Å": {"Ge161–Si11": 2.64, "Ge161–H159": 1.9, "H166–Ge162": 1.53, "Ge161–Ge162": 3.5, "Ge161–H166": 2.58, "Si11–H159": 1.57}}, {"state": "intermediate 2", "is": "a minimum", "energy_eV": 1.07, "lengths_Å": {"Ge161–Si11": 2.58, "Ge161–H159": 1.83, "H166–Ge162": 1.52, "Ge161–Ge162": 5.09, "Ge161–H166": 3.7, "Si11–H159": 1.61}}, {"state": "saddle 2", "is": "a saddle", "energy_eV": 1.14, "lengths_Å": {"Ge161–Si11": 2.43, "Ge161–H159": 1.72, "H166–Ge162": 1.52, "Ge161–Ge162": 5.6, "Ge161–H166": 4.26, "Si11–H159": 1.79}, "angles_deg": {"Ge162–Ge161–Si11": 108, "H166–Ge161–Si11": 112, "H159–Si11–Ge161": 45, "Ge162–Ge161–H159": 151, "H166–Ge161–H159": 158, "Si11–H159–Ge161": 88, "Ge161–Ge162–H166": 24, "Ge161–H166–Ge162": 148}, "imaginary_wavenumber_per_cm": 232, "stiff_vibrations_per_cm": [1499, 2012, 2044, 2149, 2159, 2163, 2163, 2168], "bonded_neighbours_Å": {"Si11": "H159 1.79, Si27 2.36, Si12 2.41, Ge23 2.38, Ge161 2.43", "H159": "Ge161 1.72, Si11 1.79", "Ge161": "H167 1.55, H168 1.55, H159 1.72, Si11 2.43", "Ge162": "H165 1.52, H166 1.52, H163 1.52, H164 1.52", "H166": "Ge162 1.52"}, "loewdin_charges_e": {"Si11": 0.2, "H159": 0.02, "Ge161": 0.04, "Ge162": 0.37, "H166": -0.04, "mean of all atoms": 0.03}, "gap_eV": {"r²SCAN+rVV10": 1.85, "HSE06-D3(BJ)": 2.27}, "dipole_e_Å": 0.21}, {"state": "the path's end", "is": "a minimum", "energy_eV": -0.31, "lengths_Å": {"Ge161–Si11": 2.37, "Ge161–H159": 1.53, "H166–Ge162": 1.52, "Ge161–Ge162": 6.38, "Ge161–H166": 5.02, "Si11–H159": 3.23}, "stiff_vibrations_per_cm": [2117, 2130, 2131, 2153, 2156, 2163, 2168, 2171], "bonded_neighbours_Å": {"Si11": "Si27 2.34, Si12 2.39, Ge161 2.37, Ge23 2.39", "H159": "Ge161 1.53", "Ge161": "H167 1.53, H168 1.53, H159 1.53, Si11 2.37", "Ge162": "H165 1.52, H166 1.52, H163 1.52, H164 1.52", "H166": "Ge162 1.52"}, "loewdin_charges_e": {"Si11": 0.06, "H159": -0.04, "Ge161": 0.25, "Ge162": 0.37, "H166": -0.04, "mean of all atoms": 0.03}, "gap_eV": {"r²SCAN+rVV10": 1.86, "HSE06-D3(BJ)": 2.29}, "dipole_e_Å": 0.25}, {"state": "the surface after the step", "is": "a minimum", "lengths_Å": {"Ge161–Si11": 2.37, "Ge161–H159": 1.53, "Si11–H159": 3.24}, "stiff_vibrations_per_cm": [2117, 2129, 2135, 2156], "bonded_neighbours_Å": {"Si11": "Si27 2.34, Si12 2.39, Ge161 2.37, Ge23 2.39", "H159": "Ge161 1.53", "Ge161": "H168 1.53, H167 1.53, H159 1.53, Si11 2.37"}, "loewdin_charges_e": {"Si11": 0.06, "H159": -0.04, "Ge161": 0.25, "mean of all atoms": 0.03}, "gap_eV": {"r²SCAN+rVV10": 1.87, "HSE06-D3(BJ)": 2.29}, "band_edges_from_the_vacuum_eV": {"r²SCAN+rVV10": {"highest_filled": -5.06, "lowest_empty": -3.2}, "HSE06-D3(BJ)": {"highest_filled": -5.28, "lowest_empty": -2.98}}, "dipole_e_Å": 0.23}, {"state": "the leaving gas", "is": "a molecule of GeH₄", "lengths_Å": {"H166–Ge162": 1.52}, "stiff_vibrations_per_cm": [2165, 2175, 2175, 2176], "bonded_neighbours_Å": {"Ge162": "H166 1.52, H163 1.52, H165 1.52, H164 1.52", "H166": "Ge162 1.52"}, "loewdin_charges_e": {"Ge162": 0.39, "H166": -0.04, "mean of all atoms": 0.04}, "homo_lumo_gap_eV": {"r²SCAN+rVV10": 8.5, "HSE06-D3(BJ)": 8.67}}]}, "structures": {"about": "Positions in Å of the reacting groups and the atoms that hold them, with the vacuum along +z. The slab is periodic in its plane, so two bonded atoms may be printed a cell apart. The minima and saddles are r²SCAN+rVV10's.", "the path's start": "Si11 8.45 7.76 15.32; Si12 10.84 7.72 15.32; Ge23 7.81 5.80 14.13; Si27 7.85 9.63 14.04; H159 7.90 7.82 16.71; Ge161 9.51 5.06 19.10; Ge162 10.14 2.74 19.18; H163 9.58 2.11 20.46; H164 9.59 1.97 17.99; H165 11.65 2.60 19.20; H166 10.24 5.83 20.19; H167 9.86 5.69 17.75; H168 8.00 5.21 19.32", "saddle 1": "Si11 8.45 7.77 15.33; Si12 10.85 7.73 15.32; Ge23 7.81 5.80 14.15; Si27 7.85 9.63 14.03; H159 7.89 7.86 16.71; Ge161 9.51 5.75 18.54; Ge162 10.13 3.46 19.35; H163 9.55 2.81 20.60; H164 9.70 2.60 18.15; H165 11.64 3.57 19.46; H166 9.52 5.03 20.10; H167 10.37 6.79 19.28; H168 8.06 6.08 18.94", "saddle 2": "Si11 8.42 7.74 15.31; Si12 10.84 7.74 15.31; Ge23 7.79 5.78 14.11; Si27 7.86 9.62 14.02; H159 7.06 8.26 16.34; Ge161 7.67 7.21 17.56; Ge162 10.15 2.43 19.10; H163 9.56 1.68 20.29; H164 9.58 1.85 17.82; H165 11.66 2.26 19.10; H166 9.80 3.90 19.19; H167 7.52 8.43 18.50; H168 6.27 6.56 17.48", "the path's end": "Si11 8.44 7.76 15.32; Si12 10.84 7.72 15.31; Ge23 7.81 5.80 14.12; Si27 7.85 9.63 14.03; H159 6.09 8.27 17.48; Ge161 7.57 7.89 17.52; Ge162 10.15 2.27 19.07; H163 9.51 1.52 20.23; H164 9.57 1.76 17.76; H165 11.66 2.02 19.08; H166 9.87 3.76 19.20; H167 8.31 8.94 18.34; H168 7.70 6.54 18.23"}, "notes_on_the_results": {"doubts": ["Another proposed path, which might be lower, came to nothing in DFT. The path has a hump, at which no saddle was found."]}, "run_times": ["relaxations with the learned potential PET-MAD and D3(BJ) (160 atoms): 22 s on 8 vCPUs (Intel Xeon).", "search for the step's paths with the learned potential PET-MAD and D3(BJ) (168 atoms): 3,598 s on 16 vCPUs (Intel Xeon).", "r²SCAN+rVV10 relaxation in our DFT code, with the learned potential PET-MAD choosing the steps, 5 runs (160 to 168 atoms): 84 to 304 s each on 16 vCPUs (AMD EPYC, Intel Xeon).", "r²SCAN+rVV10 single point in our DFT code, with a search for lower electronic states, 11 runs (160 to 168 atoms): 209 to 356 s each on 16 vCPUs (AMD EPYC, Intel Xeon).", "r²SCAN+rVV10 relaxation of a molecule in our DFT code, with the learned potential PET-MAD choosing the steps, 2 runs (5 to 8 atoms): 21 to 31 s each on 8 vCPUs (AMD EPYC).", "r²SCAN+rVV10 single point of a molecule in our DFT code, with a search for lower electronic states, 2 runs (5 to 8 atoms): 20 to 36 s each on 8 vCPUs (AMD EPYC).", "r²SCAN+rVV10 search for saddles and their ends in our DFT code, with the learned potential PET-MAD choosing the steps (168 atoms): 8,017 s on 16 vCPUs (AMD EPYC).", "rev-vdW-DF2 single point of a molecule in our DFT code, with a search for lower electronic states, 2 runs (5 to 8 atoms): 14 to 23 s each on 8 vCPUs (AMD EPYC).", "RPBE single point of a molecule in our DFT code, with a search for lower electronic states, 2 runs (5 to 8 atoms): 6 to 15 s each on 8 vCPUs (AMD EPYC).", "HSE06-D3(BJ) single point of a molecule in our DFT code, with a search for lower electronic states, 2 runs (5 to 8 atoms): 18 to 27 s each on 8 vCPUs (AMD EPYC).", "ωB97M-V single point of a molecule in our DFT code, with a search for lower electronic states, 2 runs (5 to 8 atoms): 39 to 65 s each on 8 vCPUs (AMD EPYC).", "rev-vdW-DF2 single point in our DFT code, with a search for lower electronic states (160 atoms): 110 s on 16 vCPUs (AMD EPYC).", "RPBE single point in our DFT code, with a search for lower electronic states (160 atoms): 153 s on 16 vCPUs (AMD EPYC).", "HSE06-D3(BJ) single point in our DFT code, with a search for lower electronic states (160 atoms): 28 s on one H200.", "ωB97M-V single point in our DFT code, with a search for lower electronic states (160 atoms): 94 s on one H200.", "rev-vdW-DF2 single points on 5 structures in our DFT code, with a search for lower electronic states (168 atoms): 904 s on 16 vCPUs (AMD EPYC).", "RPBE single points on 5 structures in our DFT code, with a search for lower electronic states (168 atoms): 651 s on 16 vCPUs (AMD EPYC).", "HSE06-D3(BJ) single points on 5 structures in our DFT code, with a search for lower electronic states (168 atoms): 159 s on one H200.", "ωB97M-V single points on 5 structures in our DFT code, with a search for lower electronic states (168 atoms): 467 s on one H200.", "r²SCAN+rVV10 force constants by finite differences in our DFT code, 6 runs (160 to 168 atoms): 844 to 2,235 s each on 16 vCPUs (AMD EPYC).", "r²SCAN+rVV10 force constants by finite differences in our DFT code, 2 runs (5 to 8 atoms): 97 to 106 s each on 8 vCPUs (AMD EPYC).", "single points of a molecule or a capped cluster in HSE06-D3(BJ), ωB97M-V, r²SCAN+rVV10, in a triple-zeta basis, in our DFT code, 8 runs (5 to 22 atoms): 4 to 38 s each on 8 vCPUs (AMD EPYC, Intel Xeon).", "CCSD(T) of a molecule or a capped cluster in a triple-zeta basis, with MP2 in a quadruple-zeta one, in our DFT code, 3 runs (5 to 14 atoms): 9 to 43 s each on 8 vCPUs (AMD EPYC, Intel Xeon).", "CCSD(T) of a molecule or a capped cluster in a triple-zeta basis, with MP2 in a quadruple-zeta one, in our DFT code, 5 runs (17 to 22 atoms): 74 to 165 s each on 16 vCPUs (AMD EPYC)."]}